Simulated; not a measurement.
{"material": "amorphous Si₀.₉Nb₀.₁O₂.₀₅ on 4H-SiC", "family": "amorphous insulators on GaN and silicon carbide", "design": {"channel": "4H-SiC", "host": "Si", "guest": "Nb", "share": 0.1, "nitrogen": 0}, "what": "band alignment of amorphous Si₀.₉Nb₀.₁O₂.₀₅ on 4H-SiC(0001)", "method": "The line-up is the mean of 10 stacks in r²SCAN, and the insulator's edges are the median of 6 vibrating cells in dielectric-dependent PBE0. All were quenched with the learned potential PET-MAD. The channel's edges are HSE06's, with spin–orbit coupling. The code is our DFT code, but for the channel's lattice and spin–orbit shift and the permittivity, which are VASP's. The interfaces are abrupt, with no interlayer. A stack has a gap if r²SCAN gives it over 0.3 eV at its one k-point. The others are averaged in, and the barriers are unsound if they are the majority. The optical permittivity is from r²SCAN in VASP.", "check_against_measurements": {"summary": "Barriers for holes were compared with 18 photoemission values from three groups, mostly of simple oxides on GaN. A change of insulator within one group's values was 0.63 eV off, against 1.03 eV for predicting no change, but among the metal oxides alone it was hardly better than predicting no change. Barriers for electrons failed the same check (1.6 eV off, no better than no change), and oxynitrides, the interface's own dipole and the other properties are unchecked.", "properties": {"barrier for holes": {"bar": "missed, with an error in a change of 0.63 eV, where 0.5 was allowed and predicting no change gives 1.03", "least_change_taken_as_resolved": "0.65 eV"}}, "failed": {"barrier for electrons": "an error in a change of 1.63 eV, against a bar of 0.50 and 1.60 for predicting no change"}}, "known_limit": "Against 12 measured cases on GaN and SiC, ten of this method's conduction edges were within about 0.8 eV, as often high as low. MgO's was about 3 eV too low, and that of an oxide of Al and Ti 1.5 eV too high. So a change in the barrier for electrons between insulators was no better than predicting none.", "caveats": ["By our own rule, a cell is partly crystallised if its cations' strongest Bragg peak is over half a perfect crystal's. Glassy ones have 0.15 to 0.4 of it, and some lie between.", "The hybrid's gaps of these glasses can miss those of real films by about 2 eV either way. Silica's is 9.9 eV against a measured 8.9 (Afanas'ev and Stesmans, 2000), and MgO's barriers on GaN are 2.3 eV for holes and 0.1 for electrons, against a measured 1.2 and 2.8 (Supardan and colleagues, 2019)."], "against_photoemission": "This very pair wasn't compared. In the check's SiO₂ on 4H-SiC, the insulator's conduction edge over the channel's valence edge is 0.13 eV above one group's measured value, and the barrier for holes is 0.88 eV above one group's measured value. This design may miss by another amount.", "percent_of_stacks_with_a_gap": 80.0, "channel_gap_ev": 3.137, "values": {"electron_barrier_ev": 1.784, "hole_barrier_ev": 3.69, "insulator_gap_ev": 8.611, "density_g_cm3": 2.377, "optical_permittivity": 2.25}, "standard_errors_of_sampling": {"electron_barrier_ev": 0.354, "hole_barrier_ev": 0.336, "insulator_gap_ev": 0.168, "density_g_cm3": 0.047, "optical_permittivity": 0.034}, "partly_crystallised_but_counted_with_the_rest": {"stacks": "0 of 10", "cells_of_the_glass": "0 of 6"}, "definitions": "The barrier for holes is the channel's valence edge less the insulator's, and that for electrons is the insulator's conduction edge less the channel's. By our own rule, the glass's valence edge passes over one filled level for every 20 anions, which in oxides usually puts it 0.2 to 0.7 eV under the highest, and with nitrogen can put it further. Its conduction edge passes over up to as many empty levels that are spread over fewer than ten atoms.", "run_times": ["r²SCAN and HSE06 on the channel's crystal in our DFT code (8 atoms): 8 s on 16 vCPUs (Intel Xeon).", "melt, quench and vibrations of the glass with PET-MAD, 6 runs (113 atoms): 2,603 to 3,051 s each on 4 vCPUs (AMD EPYC).", "r²SCAN relaxation of the glass in our DFT code, 6 runs (113 atoms): 96 to 999 s each on 16 vCPUs (AMD EPYC, Intel Xeon).", "levels of the glass in our DFT code, once with HSE06 and twice with dielectric-dependent PBE0, 6 runs (113 atoms): 192 to 512 s each on 16 vCPUs (AMD EPYC, Intel Xeon).", "melt and quench of the insulator on the channel with PET-MAD, 10 runs (287 atoms): 746 to 1,639 s each on 16 vCPUs (AMD EPYC, Intel Xeon).", "r²SCAN relaxation of the stack in our DFT code, 10 runs (383 atoms): 158 to 807 s each on 16 vCPUs (AMD EPYC, Intel Xeon)."]}